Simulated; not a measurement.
{"formula": "Rb2NiPt2S4", "space_group": "Fmmm", "property": "spin–orbit splittings at the band edges", "method": {"name": "r²SCAN with spin–orbit coupling", "program": "dft", "known_error": "In our tests on 11 semiconductors with no atom heavier than tellurium, r²SCAN's split-off energies were typically 5% under the measured ones (in Carrier and Wei, arXiv:cond-mat/0403409), while its gaps are usually too narrow, and its spin splittings have had only one test against measurement (Sakano et al., arXiv:1205.3005)."}, "notes": ["The bands, and so the gap, were made self-consistent with spin–orbit coupling, with no atom moved.", "The crystal has an inversion, which with time reversal keeps every level twofold, so no band's spins are split.", "Coordinates of k are in the reciprocal axes of the conventional cell."], "caution": "The crystal's structure or ground state is in some doubt; see the notes after the results.", "values": {"r²SCAN_gap_without_the_coupling_eV": 0.99, "r²SCAN_gap_with_the_coupling_eV": 0.94, "valence_top_at": "zone-boundary point k = (0, 1, 1)", "conduction_bottom_at": "zone-boundary point k = (0, 1, 1)", "valence_spin_splitting_meV": 0, "valence_spin_splitting_coefficient_α_eV_Å": 0, "conduction_spin_splitting_meV": 0, "conduction_spin_splitting_coefficient_α_eV_Å": 0}, "structure": {"cell": {"a": 6.434, "b": 10.072, "c": 13.169}, "sites": [["Rb", "8i", 0, 0, 0.3435], ["Ni", "4a", 0, 0, 0], ["Pt", "8e", 0.25, 0.25, 0], ["S", "16m", 0, 0.1638, 0.1121]], "relaxed_in": "r²SCAN+rVV10", "starting_structure": "a calculated one from the Open Quantum Materials Database"}, "ground_state": {"method": "r²SCAN+rVV10", "program": "dft", "energy_above_hull_meV_per_atom": 4, "magnetic_order": "none"}, "notes_on_the_results": {"notes": ["Without the coupling, neither edge is a threefold level that lies clear of the other bands, so no split-off energy is given.", "The remaining notes are on the crystal's structure and ground state.", "At its size, the gap in r²SCAN+rVV10 is typically 20 to 40% too narrow, by our tests, and can be under half the real one."]}, "run_times": {"this_property": ["r²SCAN single point, 2 runs (9 atoms): 6 s (45 k-points) and 13 s (192 k-points) on 4 vCPUs.", "r²SCAN single point with band energies (9 atoms, 108 k-points, bands at 114 k-points): 11 s on 16 vCPUs (AMD EPYC).", "r²SCAN single point with band energies (9 atoms, 108 k-points, bands at 4 k-points): 9 s on 4 vCPUs (AMD EPYC).", "r²SCAN+SOC single point with band energies (9 atoms, 84 k-points, with a search for the band edges over many further k-points): 14 s on 16 vCPUs (AMD EPYC).", "Together these used 8.5 vCPU-minutes."]}}